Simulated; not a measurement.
{"formula": "CdSiP2", "space_group": "I-42d", "property": "the band gap in LAK, TASK, mTASK or HLE17, semilocal stand-ins for a hybrid", "method": {"name": "a meta-GGA made for gaps, starting from the crystal as relaxed in r²SCAN", "program": "VASP 6.6.1", "settings": {"functional": "TASK"}, "run_in": "TASK", "in_general": "Each meta-GGA is self-consistent on the ground state's structure and magnetic order, without spin–orbit coupling. In our tests against measured gaps, mean errors for s–p semiconductors and wide-gap insulators were: TASK +0.1 and −0.5 eV, mTASK +0.4 and +0.5, LAK −0.2 and −2.4, HLE17 −0.3 and −1.7, and r²SCAN −0.6 and −2.5. All were low for oxides with empty d shells, and TASK averaged −0.7 in oxides and fluorides. VASP gives the levels, and our own scripts find the band edges. Any check in GPAW calls Libxc through a wrapper of our own for LAK and HLE17, and makes some of its PAW files afresh."}, "values": {"band_gap_in_TASK_in_eV": 2.11, "excess_of_the_least_direct_gap_over_the_band_gap_in_TASK_in_eV": 0}, "structure": {"cell": {"a": 5.696, "c": 10.476}, "sites": [["Cd", "4a", 0, 0, 0], ["Si", "4b", 0, 0, 0.5], ["P", "8d", 0.2963, 0.25, 0.125]], "relaxed_in": "r²SCAN", "starting_structure": "a calculated one from the Open Quantum Materials Database"}, "notes_on_the_results": {"notes": ["Band gap in TASK, by VASP, on the structure that r²SCAN gave: 2.11 eV, direct, at Γ.", "Band gap in r²SCAN itself, by our DFT code in the ground state: 1.60 eV, direct, at Γ."]}, "run_times": {"this_calculation": ["VASP, TASK ground state and band-edge search (8 atoms, 75 k-points): 78 s on 16 vCPUs (Intel Xeon)."]}}